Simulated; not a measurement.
{"formula": "GdOBr", "space_group": "P4/nmm", "property": "Bader charges", "method": {"name": "r²SCAN+rVV10, with Bader's analysis of the density", "program": "our DFT code", "known_error": "In our tests on over 100 crystals, our DFT code's and VASP's mean charges of an element differed by 0.01 e in the median, and by about 0.3 e at most, in perchlorates, where our DFT code's match a calculation with all the electrons."}, "notes": ["A Bader charge is not an oxidation state: in a salt it's usually smaller, and in an alloy it also counts how the atoms share the space.", "Our own script averages the atoms' charges, and gives any maximum of the density on a bond between two like atoms of a non-metal or metalloid to those atoms.", "The remaining notes are on the crystal's structure and ground state.", "The gap in r²SCAN+rVV10 is typically 20 to 30% too narrow, by our tests.", "r²SCAN+rVV10 can choose the wrong magnetic order, or give one to a crystal that really has none."], "values": {"mean_charges_e": {"Gd": 2.1, "O": -1.35, "Br": -0.75}, "mean_basin_volumes_Å3": {"Gd": 15.6, "O": 12.1, "Br": 33.4}}, "structure": {"origin_choice": 2, "cell": {"a": 3.883, "c": 8.094}, "sites": [["Gd", "2c", 0.25, 0.25, 0.1434], ["O", "2a", 0.75, 0.25, 0], ["Br", "2c", 0.25, 0.25, 0.6596]], "relaxed_in": "r²SCAN+rVV10", "starting_structure": "a calculated one from the Materials Project"}, "ground_state": {"method": "r²SCAN+rVV10", "program": "our DFT code", "energy_above_hull_meV_per_atom": 0, "magnetic_order": "antiferromagnetic"}, "run_times": {"this_property": ["Our DFT code, r²SCAN+rVV10 single point with Bader charges (6 atoms, 294 k-points, spin-polarised): 41 s on 4 vCPUs (AMD EPYC)."]}}